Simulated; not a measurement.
{"material": "amorphous Sr₀.₇Ta₀.₃O₁.₄₅ on 4H-SiC", "family": "amorphous insulators on GaN and silicon carbide", "design": {"channel": "4H-SiC", "host": "Sr", "guest": "Ta", "share": 0.3, "nitrogen": 0}, "what": "one cell of amorphous Sr₀.₇Ta₀.₃O₁.₄₅", "formula": "Sr28Ta12O58", "method": "Quenched from the melt with the learned potential PET-MAD, which also gave the vibrations, and relaxed with its cell in r²SCAN (our DFT code). The gap with vibrations is from one snapshot, so its difference from the gap at rest is noisy. A gap is at Γ. It passes over one filled level for every 20 anions, and up to as many empty ones that are spread over fewer than ten atoms. Our DFT code is version 0.2.0, and VASP is version 6.6.1, in our patched build r10. PET-MAD gives forces in two ways, as the gradient of its energy and by a quicker direct prediction, which needn't agree with it. This cell was quenched with the gradient, and the glasses in the method's own check against measurements with the direct forces. The optical permittivity is from r²SCAN in VASP.", "check_against_measurements": {"summary": "Barriers for holes were compared with 18 photoemission values from three groups, mostly of simple oxides on GaN. A change of insulator within one group's values was 0.63 eV off, against 1.03 eV for predicting no change, but among the metal oxides alone it was hardly better than predicting no change. Barriers for electrons failed the same check (1.6 eV off, no better than no change), and oxynitrides, the interface's own dipole and the other properties are unchecked.", "properties": {"barrier for holes": {"bar": "missed, with an error in a change of 0.63 eV, where 0.5 was allowed and predicting no change gives 1.03", "least_change_taken_as_resolved": "0.65 eV"}}, "failed": {"barrier for electrons": "an error in a change of 1.63 eV, against a bar of 0.50 and 1.60 for predicting no change"}}, "known_limit": "Against 12 measured cases on GaN and SiC, ten of this method's conduction edges were within about 0.8 eV, as often high as low. MgO's was about 3 eV too low, and that of an oxide of Al and Ti 1.5 eV too high. So a change in the barrier for electrons between insulators was no better than predicting none.", "caveats": ["By our own rule, a cell is partly crystallised if its cations' strongest Bragg peak is over half a perfect crystal's. Glassy ones have 0.15 to 0.4 of it, and some lie between.", "The hybrid's gaps of these glasses can miss those of real films by about 2 eV either way. Silica's is 9.9 eV against a measured 8.9 (Afanas'ev and Stesmans, 2000), and MgO's barriers on GaN are 2.3 eV for holes and 0.1 for electrons, against a measured 1.2 and 2.8 (Supardan and colleagues, 2019)."], "quench_ps": 13.8, "partly_crystallised": false, "density_g_cm3": 5.085, "optical_permittivity_zz": 3.071, "gap_ev": {"r2scan": 3.312, "hse06": 4.283, "dielectric_dependent_pbe0": 5.662, "dielectric_dependent_pbe0_with_vibrations": 5.286}, "cations": {"Sr": {"anions_around": 5.821, "median_bond_angstrom": 2.532}, "Ta": {"anions_around": 4.917, "median_bond_angstrom": 1.902}}, "largest_force_left_ev_angstrom": 0.268, "structure_from_learned_potential": {"lattice_angstrom": [[12.303, 0.0, 0.0], [0.0, 12.303, 0.0], [0.0, 0.0, 12.303]], "sites_fractional": [["O", 0.8891, 0.8889, 0.6547], ["Ta", 0.9463, 0.9323, 0.7853], ["O", 0.5202, 0.5176, 0.7481], ["O", 0.2016, 0.1291, 0.9391], ["Sr", 0.1933, 0.419, 0.0551], ["Ta", 0.0195, 0.8086, 0.426], ["O", 0.417, 0.3282, 0.7325], ["Sr", 0.9461, 0.8694, 0.0931], ["O", 0.82, 0.6592, 0.2468], ["O", 0.1642, 0.6425, 0.8576], ["Sr", 0.2955, 0.0996, 0.1252], ["O", 0.3882, 0.6535, 0.463], ["Ta", 0.4937, 0.0007, 0.958], ["O", 0.0627, 0.95, 0.4639], ["O", 0.6693, 0.4709, 0.6138], ["Sr", 0.3079, 0.5091, 0.7717], ["Sr", 0.2545, 0.8149, 0.2034], ["Sr", 0.9996, 0.1871, 0.9836], ["O", 0.5703, 0.3292, 0.9545], ["Sr", 0.2899, 0.9589, 0.4649], ["O", 0.1358, 0.8259, 0.0308], ["O", 0.1223, 0.4463, 0.2981], ["Ta", 0.6675, 0.2168, 0.9532], ["Sr", 0.9626, 0.5207, 0.1943], ["O", 0.9604, 0.6558, 0.0043], ["O", 0.4695, 0.1306, 0.0351], ["O", 0.852, 0.4366, 0.3334], ["O", 0.171, 0.5179, 0.6355], ["O", 0.7599, 0.4892, 0.1131], ["Ta", 0.109, 0.6806, 0.9919], ["Ta", 0.7795, 0.8083, 0.3135], ["O", 0.9841, 0.4671, 0.7765], ["Sr", 0.3199, 0.2791, 0.5708], ["O", 0.0863, 0.8806, 0.7822], ["O", 0.2323, 0.9919, 0.2721], ["O", 0.991, 0.4737, 0.5385], ["O", 0.967, 0.0577, 0.1201], ["O", 0.7099, 0.563, 0.8603], ["O", 0.8054, 0.2602, 0.9033], ["Ta", 0.6861, 0.5898, 0.1999], ["Sr", 0.8675, 0.4566, 0.9358], ["Sr", 0.1886, 0.587, 0.4552], ["Sr", 0.7926, 0.0578, 0.205], ["O", 0.6197, 0.7405, 0.7572], ["O", 0.8746, 0.8705, 0.9032], ["O", 0.1074, 0.744, 0.3214], ["Ta", 0.498, 0.7555, 0.4373], ["O", 0.8634, 0.1615, 0.352], ["Sr", 0.0135, 0.664, 0.7067], ["Sr", 0.8156, 0.5597, 0.4849], ["O", 0.8695, 0.7529, 0.4437], ["O", 0.157, 0.2317, 0.3943], ["O", 0.7145, 0.0506, 0.6245], ["O", 0.8057, 0.6464, 0.6673], ["O", 0.3262, 0.4069, 0.409], ["O", 0.1722, 0.607, 0.1053], ["O", 0.0045, 0.3787, 0.0516], ["Sr", 0.0558, 0.066, 0.2978], ["Sr", 0.5463, 0.8342, 0.1655], ["O", 0.0806, 0.7306, 0.5394], ["O", 0.9601, 0.0838, 0.7975], ["O", 0.6008, 0.8993, 0.9922], ["Sr", 0.1376, 0.1357, 0.708], ["O", 0.6378, 0.2627, 0.7443], ["O", 0.274, 0.2899, 0.1839], ["Ta", 0.2259, 0.3406, 0.3177], ["O", 0.4182, 0.9988, 0.8269], ["Sr", 0.8176, 0.198, 0.7109], ["Ta", 0.5569, 0.3706, 0.6816], ["O", 0.304, 0.0943, 0.5988], ["Ta", 0.669, 0.602, 0.7195], ["O", 0.1828, 0.3215, 0.7208], ["O", 0.3455, 0.4418, 0.9456], ["O", 0.6035, 0.6553, 0.0889], ["Sr", 0.5288, 0.5118, 0.9576], ["O", 0.6089, 0.4869, 0.2803], ["Sr", 0.2387, 0.9379, 0.8947], ["O", 0.5168, 0.3221, 0.5432], ["Sr", 0.7316, 0.3288, 0.2434], ["O", 0.7528, 0.8618, 0.1703], ["O", 0.631, 0.7229, 0.3098], ["O", 0.3821, 0.9261, 0.0455], ["O", 0.4221, 0.8174, 0.3124], ["O", 0.6093, 0.6735, 0.5176], ["Sr", 0.8479, 0.0248, 0.4905], ["Sr", 0.5318, 0.0807, 0.679], ["Sr", 0.7161, 0.7579, 0.9345], ["Sr", 0.6977, 0.8421, 0.6043], ["O", 0.6173, 0.0909, 0.8797], ["Sr", 0.5124, 0.4947, 0.4478], ["O", 0.7029, 0.1907, 0.098], ["O", 0.4833, 0.8733, 0.5286], ["O", 0.9919, 0.2643, 0.6224], ["Ta", 0.0598, 0.4057, 0.6634], ["Sr", 0.9663, 0.3145, 0.4234], ["O", 0.7106, 0.9143, 0.3959], ["Sr", 0.3716, 0.2541, 0.9034], ["O", 0.9211, 0.8907, 0.3003]]}, "structure_after_r2scan": {"lattice_angstrom": [[11.639, -0.455, 0.439], [-0.455, 12.724, -0.113], [0.439, -0.113, 12.279]], "sites_fractional": [["O", 0.9119, 0.008, 0.6725], ["Ta", 0.9783, 0.9468, 0.7859], ["O", 0.5658, 0.407, 0.7749], ["O", 0.2382, 0.1508, 0.9625], ["Sr", 0.2055, 0.4476, 0.0944], ["Ta", 0.0182, 0.8154, 0.4117], ["O", 0.4773, 0.2301, 0.6802], ["Sr", 0.959, 0.9354, 0.0739], ["O", 0.8113, 0.6528, 0.2662], ["O", 0.1611, 0.6653, 0.8574], ["Sr", 0.3338, 0.1477, 0.1286], ["O", 0.3757, 0.6729, 0.4345], ["Ta", 0.5326, 0.9715, 0.9181], ["O", 0.06, 0.9458, 0.4704], ["O", 0.6618, 0.4849, 0.6012], ["Sr", 0.3108, 0.5511, 0.7933], ["Sr", 0.2622, 0.8359, 0.1753], ["Sr", 0.0334, 0.2059, 0.998], ["O", 0.5069, 0.2665, 0.0194], ["Sr", 0.2938, 0.9467, 0.417], ["O", 0.1256, 0.842, 0.0166], ["O", 0.1151, 0.4674, 0.2913], ["Ta", 0.6412, 0.1931, 0.0229], ["Sr", 0.9316, 0.4947, 0.2104], ["O", 0.9404, 0.6364, 0.9999], ["O", 0.6293, 0.045, 0.0609], ["O", 0.8236, 0.4336, 0.378], ["O", 0.1801, 0.5588, 0.6416], ["O", 0.7242, 0.4833, 0.139], ["Ta", 0.0922, 0.6953, 0.9918], ["Ta", 0.7945, 0.8143, 0.2806], ["O", 0.9872, 0.4693, 0.752], ["Sr", 0.3392, 0.2664, 0.5444], ["O", 0.1324, 0.9624, 0.7445], ["O", 0.2412, 0.0105, 0.2426], ["O", 0.0872, 0.4196, 0.5035], ["O", 0.9662, 0.103, 0.1489], ["O", 0.7081, 0.5443, 0.88], ["O", 0.7721, 0.2481, 0.939], ["Ta", 0.6628, 0.6016, 0.2088], ["Sr", 0.8763, 0.4392, 0.9302], ["Sr", 0.1765, 0.6009, 0.447], ["Sr", 0.7849, 0.1087, 0.2415], ["O", 0.5127, 0.6274, 0.7518], ["O", 0.9345, 0.8094, 0.8297], ["O", 0.1598, 0.7769, 0.3491], ["Ta", 0.4963, 0.7734, 0.4128], ["O", 0.8755, 0.1348, 0.4073], ["Sr", 0.0153, 0.6572, 0.7127], ["Sr", 0.7924, 0.6102, 0.4831], ["O", 0.8409, 0.8034, 0.4335], ["O", 0.1354, 0.2289, 0.4256], ["O", 0.662, 0.9922, 0.6572], ["O", 0.755, 0.6682, 0.6953], ["O", 0.3171, 0.4163, 0.4182], ["O", 0.1712, 0.6398, 0.0975], ["O", 0.0143, 0.3899, 0.0495], ["Sr", 0.0643, 0.0859, 0.3085], ["Sr", 0.5777, 0.8647, 0.1432], ["O", 0.0047, 0.7003, 0.5113], ["O", 0.9534, 0.0362, 0.9045], ["O", 0.6297, 0.8629, 0.9105], ["Sr", 0.1004, 0.1055, 0.5924], ["O", 0.7321, 0.2621, 0.6298], ["O", 0.2439, 0.2994, 0.2215], ["Ta", 0.187, 0.3579, 0.3557], ["O", 0.4363, 0.9363, 0.8046], ["Sr", 0.7682, 0.1294, 0.7602], ["Ta", 0.5989, 0.3306, 0.6368], ["O", 0.3026, 0.0857, 0.5456], ["Ta", 0.6474, 0.5589, 0.7422], ["O", 0.2467, 0.3677, 0.707], ["O", 0.3513, 0.4497, 0.9466], ["O", 0.5949, 0.6523, 0.0889], ["Sr", 0.5443, 0.4651, 0.9964], ["O", 0.5639, 0.5275, 0.3092], ["Sr", 0.2485, 0.971, 0.9005], ["O", 0.5394, 0.339, 0.4965], ["Sr", 0.6524, 0.3616, 0.3132], ["O", 0.7886, 0.8268, 0.125], ["O", 0.6286, 0.7467, 0.2917], ["O", 0.4131, 0.9473, 0.0298], ["O", 0.4326, 0.8451, 0.292], ["O", 0.5961, 0.7008, 0.5021], ["Sr", 0.798, 0.9846, 0.5067], ["Sr", 0.4705, 0.04, 0.6394], ["Sr", 0.7656, 0.7243, 0.9443], ["Sr", 0.593, 0.8097, 0.6791], ["O", 0.5834, 0.1122, 0.8757], ["Sr", 0.4774, 0.5288, 0.4937], ["O", 0.674, 0.235, 0.1656], ["O", 0.4676, 0.8795, 0.5162], ["O", 0.0253, 0.271, 0.6581], ["Ta", 0.1035, 0.4103, 0.6577], ["Sr", 0.9032, 0.303, 0.4929], ["O", 0.7226, 0.9384, 0.3155], ["Sr", 0.3718, 0.2809, 0.8578], ["O", 0.9659, 0.8572, 0.2653]]}, "run_times": ["r²SCAN and HSE06 on the channel's crystal in our DFT code (8 atoms): 8 s on 16 vCPUs (Intel Xeon).", "melt and quench of the insulator on the channel with PET-MAD, 10 runs (278 atoms): 995 to 1,863 s each on 16 vCPUs (AMD EPYC).", "r²SCAN relaxation of the stack in our DFT code, 10 runs (374 atoms): 281 to 1,014 s each on 16 vCPUs (AMD EPYC, Intel Xeon).", "melt, quench and vibrations of the glass with PET-MAD, on its energy's gradient, 6 runs (98 atoms): 3,534 to 4,335 s each on 4 vCPUs (AMD EPYC).", "r²SCAN relaxation of the glass in our DFT code, 6 runs (98 atoms): 167 to 680 s each on 16 vCPUs (AMD EPYC, Intel Xeon).", "levels of the glass in our DFT code, once with HSE06 and twice with dielectric-dependent PBE0, 6 runs (98 atoms): 244 to 794 s each on 16 vCPUs (AMD EPYC, Intel Xeon)."]}